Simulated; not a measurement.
{"formula": "La2Pd4GeSi3", "space_group": "P-4m2", "property": "electric field gradients and quadrupole couplings", "method": {"name": "r²SCAN", "program": "our DFT code", "known_error": "In our tests on 74 crystals, 83 quadrupole couplings of various elements lay typically 10% from the measured ones, and within 25% four times in five, though small ones can be far off."}, "notes": ["The gradients are for atoms at rest. Vzz is the tensor's principal value of largest size. A coupling is the size of eQVzz/h, for the isotope's tabulated quadrupole moment Q (Stone, IAEA, INDC(NDS)-0833, 2021). A site's number counts its element's sites in the structure's order."], "caution": "Some of these results are doubtful; see the notes after them.", "values": {"sites": {"La": {"Vzz_1e21_V_per_m2": 4.1, "asymmetry": 0.2, "Vzz_axis": "along c", "isotope": "139La", "quadrupole_coupling_size_MHz": 20.4, "highest_NQR_line_MHz": 4.36}, "Pd1": {"Vzz_1e21_V_per_m2": 1.98, "asymmetry": 0.0, "isotope": "105Pd", "quadrupole_coupling_size_MHz": 31.6, "highest_NQR_line_MHz": 9.48}, "Pd2": {"Vzz_1e21_V_per_m2": 2.08, "asymmetry": 0.0, "isotope": "105Pd", "quadrupole_coupling_size_MHz": 33.3, "highest_NQR_line_MHz": 9.98}, "Pd3": {"Vzz_1e21_V_per_m2": 0.48, "asymmetry": 0.11, "isotope": "105Pd", "quadrupole_coupling_size_MHz": 7.63, "highest_NQR_line_MHz": 2.28}, "Ge": {"Vzz_1e21_V_per_m2": -10.9, "asymmetry": 0.0, "isotope": "73Ge", "quadrupole_coupling_size_MHz": 51.7, "highest_NQR_line_MHz": 8.62}, "Si1": {"Vzz_1e21_V_per_m2": -4.05, "asymmetry": 0.0}, "Si2": {"Vzz_1e21_V_per_m2": 0.07, "asymmetry": 0.12}}}, "structure": {"cell": {"a": 4.334, "c": 9.934}, "sites": [["La", "2g", 0, 0.5, 0.2543], ["Pd", "1a", 0, 0, 0], ["Pd", "1b", 0.5, 0.5, 0], ["Pd", "2g", 0, 0.5, 0.6273], ["Ge", "1c", 0.5, 0.5, 0.5], ["Si", "1d", 0, 0, 0.5], ["Si", "2g", 0, 0.5, 0.8754]], "relaxed_in": "r²SCAN", "starting_structure": "a calculated one from the Alexandria database"}, "ground_state": {"method": "r²SCAN", "program": "our DFT code", "energy_above_hull_meV_per_atom": 23, "magnetic_order": "none"}, "notes_on_the_results": {"notes": ["The gradient at Pd1, Pd2 and Pd3 is what is left of large parts that cancel. In our repeats of gradients over 0.3 × 10²¹ V/m² that passed our other checks, our DFT code's and VASP's sizes differed by over a quarter at 3 of 36 sites of Pd and 12 of 55 of Pt.", "At Pd1, Pd2, Pd3, Ge, Si1 and Si2, a coarser mesh of k-points may change the gradient by up to a quarter, or by 0.04 × 10²¹ V/m² where it is small."]}, "run_times": {"this_property": ["Our DFT code, r²SCAN single point with electric field gradients (10 atoms, 2,250 k-points): 28 s on 16 vCPUs (AMD EPYC).", "Our DFT code, r²SCAN single point with electric field gradients (10 atoms, 968 k-points): 47 s on 4 vCPUs (AMD EPYC).", "Together these used 11 vCPU-minutes."]}}